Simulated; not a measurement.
{"formula": "Sb2S3", "space_group": "Pnma", "property": "point defect", "of": {"defect": "Sn on Sb's site", "site": ["Sb", "4c", 0.3525, 0.25, 0.9652]}, "method": {"name": "HSE06 supercell at one k-point, with the atoms relaxed from where r²SCAN+rVV10 left them after a search in PBEsol, and corrected for its size, with r²SCAN+rVV10's changes of energy in a larger supercell of 120 atoms", "program": "VASP 6.6.1, with our DFT code for the band gap and the permittivities, and pydefect 0.10.1 for the correction", "known_error": "Twenty donors' levels were 0.13 eV from measured ones on average, but the eight deeper than 0.1 eV were 0.3 off and the worst 1.2; those tests had no larger supercell and no relaxation in the hybrid."}, "notes": ["Only the nearest neighbours are listed, so longer bonds may be left out. An element's sites are numbered in the order in which the structure lists them.", "The remaining notes are on the crystal's structure and ground state.", "The gap in r²SCAN+rVV10 is typically 20 to 30% too narrow, by our tests."], "caution": "Some of these results are doubtful; see the notes after them.", "values": {"host_band_gap_eV": 1.83, "stable_charges": [1, -1], "transition_levels": [{"charges": "+1/-1", "above_valence_band_eV": 0.68, "below_conduction_band_eV": 1.15}]}, "structure": {"cell": {"a": 11.472, "b": 3.841, "c": 11.215}, "sites": [["Sb", "4c", 0.029, 0.25, 0.1734], ["Sb", "4c", 0.3525, 0.25, 0.9652], ["S", "4c", 0.0496, 0.25, 0.6224], ["S", "4c", 0.2048, 0.25, 0.3092], ["S", "4c", 0.376, 0.25, 0.5607]], "relaxed_in": "r²SCAN+rVV10", "starting_structure": "a measured one from the Crystallography Open Database"}, "ground_state": {"method": "r²SCAN+rVV10", "program": "our DFT code", "energy_above_hull_meV_per_atom": 0, "magnetic_order": "none"}, "notes_on_the_results": {"notes": ["Charges from +1 to −1 were calculated, in a supercell of 60 atoms whose images lie 11.2 Å apart. There, at one mean-value k-point, away from Γ, VASP relaxed 25 defect structures with PBEsol, and then, with r²SCAN+rVV10, the best at each charge that the defect held. A relaxation stops, often at its first step in the second functional, once it is predicted to gain under 4 meV more in the first or 8 meV in the second, and that gain is counted. One that runs out of steps may have up to 50 meV left. The size correction (after Kumagai and Oba) uses a static permittivity of 11 to 124 by axis. Each of two sites of Sb had its own search through the charges. The numbers here are for the site Sb2, on which the defect costs least in r²SCAN+rVV10, to within 0.05 eV, at a charge of +1.", "VASP then relaxed the perfect cell and four of the defect's structures in HSE06, on the same lattice but without dispersion forces. The perfect cell's atoms moved by up to 0.04 Å, which gained 0.26 eV, and the defect's structures were given the same moves beforehand. The valence-band top is the perfect cell's highest level, moved by r²SCAN's step from its k-point to the true top. The gap of 1.83 eV is HSE06's by our DFT code on r²SCAN's structure, plus the 0.01 eV by which relaxing widened it at the cell's k-point. These values leave out spin–orbit coupling, which narrows the ground state's gap by 0.05 eV.", "With r²SCAN+rVV10, VASP also relaxed the states that are stable or nearly so in a larger supercell, of 120 atoms whose images lie 16.0 Å apart, and corrected them likewise. That changed their energies by 0.00 eV at +1, +0.01 eV at 0 and +0.01 eV at −1. HSE06 wasn't run in that cell, and its energies at those charges are given the same changes.", "As the Fermi level rises through the gap, the defect's charge goes from +1 to −1. (+1/−1) lies 0.68 eV above the valence-band top and 1.15 eV below the conduction-band bottom. It takes more than one electron at once (negative U), and there the charge 0 lies 0.15 eV higher.", "Counting from the valence-band top, the study from r²SCAN+rVV10's energies, in HSE06's gap of 1.82 eV on r²SCAN's structure, has (+1/−1) at 0.65 eV.", "At a charge of −1, it has 5 S at 2.61 to 2.90 Å, where Sb had 5 S at 2.43 to 2.82 Å. At a charge of +1, it has 5 S at 2.39 to 2.58 Å, where Sb had 5 S at 2.43 to 2.82 Å, and lies 0.5 Å off the site.", "The defect's own relaxation in HSE06 gained 0.02 eV at +1, 0.01 eV at 0 and 0.02 eV at −1.", "The following capture's numbers are only for information, and aren't settled, since one of its two states isn't counted as stable. At a charge of 0 the defect can capture an electron from the conduction-band bottom, which frees 1.30 eV. The atoms then move, by 4.7 amu^½ Å in mass-weighted distance, and give 0.61 eV to phonons, so the emission peaks at 0.69 eV. Of that relaxation, 0.14 eV is the correction for the cell's size, mostly for the ions' polarisation beyond it. The motion and its forces are only those within the cell. By the forces that set off that motion, the phonons' mean energy is 26 meV, and so the Huang–Rhys factor is 24. That makes the band 0.29 eV wide at half its height in the cold, and 0.43 eV at 300 K. The two states' parabolas cross 0.20 eV up, which is the classical barrier to capture without light. Any error in HSE06's gap passes into these energies. This capture is at the level (0/−1), 0.54 eV above the valence-band top and 1.30 eV below the conduction-band bottom. That isn't among the levels above, since the state at a charge of 0 misses being stable by 0.15 eV where it comes nearest. In that state, with one unpaired electron and 39% of the atoms' spin on one Sn, it has 5 S at 2.48 to 2.75 Å, where Sb had 5 S at 2.43 to 2.82 Å.", "The levels on the other site are only for information, and are from r²SCAN+rVV10's energies in the first supercell, counted from HSE06's valence-band top. On Sb1 it costs 0.06 eV less in mid-gap, and has (+1/−1) at 0.53 eV.", "The remaining notes are on the crystal's structure and ground state.", "Only estimates put some other structures of this formula higher, so one may still be lower. They rest partly on a stored DFT result in ABINIT's r²SCAN, shifted by a fit to the scale of our DFT code's r²SCAN+rVV10, and partly on a structure that a learned potential relaxed, and DFT didn't."]}, "run_times": {"this_property": ["Our DFT code, r²SCAN single point, 2 runs (20 atoms): 10 s (20 k-points) and 14 s (90 k-points) on 4 vCPUs.", "Our DFT code, r²SCAN single point with band energies, 6 runs (20 atoms): from 13 s (48 k-points, bands at 4 k-points) to 35 s (20 k-points, bands at 16 k-points) on 4 vCPUs, summing to 2.1 min.", "Our DFT code, HSE06 single point with band energies (20 atoms, 32 k-points, bands at 2 k-points): 1.9 min on 32 vCPUs (AMD EPYC).", "Our DFT code, r²SCAN DFPT Γ-point phonons, permittivity and Born charges with their ground state (20 atoms, 32 k-points, further k-points of its own for the field's response): 2.3 min on 16 vCPUs (AMD EPYC).", "Our DFT code, r²SCAN DFPT Γ-point phonons with their ground state (20 atoms, 126 k-points): 2.0 min on 16 vCPUs (AMD EPYC).", "pydefect, finite-size charge corrections, 39 runs: 2 to 6 s each on 4 vCPUs, summing to 1.8 min.", "Its runs, timed or not, include those on the perfect crystal, and the semilocal search for the defect's structures."]}}